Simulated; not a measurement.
{"material": "amorphous SiO₂/largely crystalline HfO₂ with an oxide layer of 75% Ce and 25% Tc", "family": "dipole layers between amorphous silica and largely crystalline hafnia", "design": {"dopant": "Ce", "codopant": "Tc", "share": 25}, "added_cations_1e14_per_cm2": {"Ce": 5.44, "Tc": 1.81}, "method": "Learned potentials made this structure. NEP89 quenched the two films, and PET-MAD relaxed them, and then, with every mass set to 25 u, melted the middle of the stack at 5000 K, held it at 3200 K for 4.5 ps, cooled it to 1400 K in 9 ps and then to 100 K, and relaxed it. r²SCAN at 500 eV (PAW, Γ point, dipole correction) then relaxed it for up to 12 steps, towards 0.12 eV/Å. Atoms tagged 0 stayed where the potentials put them, and those tagged 2 moved as one body. The undoped stacks' and crystalline oxides' values were calculated beforehand in the DFT code, with the same PAW files. A threshold shift is the vacuum step of a blank, which is the same stack with a layer of HfO₂, less this stack's. In trials with Tc alone, no chain of bonds joined the silica to the hafnia in 8 of 11 cells. The shift of such a cell is that of two separate faces with the oxide between them, and not of a bonded gate stack.", "check_against_measurements": "This method missed its check: for six elements, differences between mean shifts were 0.32 V off, where 0.25 was allowed and predicting no change gives 0.44. That supports a large change's direction, and not its size. The other quantities are unchecked. No measured shift was compared for Ce. No measured shift was compared for Tc.", "limits": "There is no silicon channel, gate metal or fixed charge, and the layer was put at the interface by hand. The potentials have no explicit long-range electrostatics. PET-MAD's energies favour large dipoles more than r²SCAN's do, so it probably exaggerates differences between layers. The slab's free faces can set its gap. The melt's height is fixed by an assumed volume for each oxide, which the added thickness mostly repeats.", "note": "This is one small glass. Its step scatters from glass to glass by 0.6 to 1.2 V, depending on the layer, so only the mean of many is a prediction. A state's shares are as the DFT code divides it among the atoms, and another division would give other shares.", "zero_of_the_shifts": "The blank only adds HfO₂ to HfO₂, which should shift nothing, yet its vacuum step lies 0.26 ± 0.05 V from that of the stack with no layer, for an unknown cause. So the zero of these shifts is unsure by about that much, and those from the blank were mostly more negative than the measured ones.", "threshold_shift_of_all_cells_V": {"mean": -0.52, "standard_error": 0.061, "cells": 114, "mean_from_the_stack_with_no_layer": -0.253}, "r2SCAN": {"vacuum_step_hafnia_less_silica_eV": -0.558, "slab_gap_eV": 1.163, "highest_filled_state_shares": {"O": 0.95, "Si": 0.0, "Hf": 0.04, "Ce": 0.0, "Tc": 0.0}, "lowest_empty_state_shares": {"O": 0.44, "Si": 0.01, "Hf": 0.02, "Ce": 0.05, "Tc": 0.49}, "threshold_shift_V": -0.935, "largest_force_left_eV_per_angstrom": 0.449, "dopants": {"Ce": {"effective_coordination_number": 4.84, "oxygen_bond_angstrom": 2.199, "share_of_its_oxygens_on_Si": 0.21, "share_of_its_oxygens_on_Hf": 0.67}, "Tc": {"effective_coordination_number": 4.27, "oxygen_bond_angstrom": 1.748, "share_of_its_oxygens_on_Si": 0.11, "share_of_its_oxygens_on_Hf": 0.33}}, "Si_O_Si_bridges": 45, "oxygens_on_one_Si": 6, "O_O_bonds": 0}, "HSE06_on_that_structure": {"vacuum_step_hafnia_less_silica_eV": -0.534, "slab_gap_eV": 2.068}, "structure_from_the_learned_potentials": {"cell_angstrom": [10.5, 10.5, 30.0], "elements": "O Si Si O O Si Si O O Si O O Si O O O O O Si O O O O O O O O O Si O O Si O O O Si Si O O O Si O O O Si O O Si O O Si Si Si O Si O O O O Si O O Si Si Si O Si Si O O O O Hf Hf O Hf Hf O O O Hf Hf O O O O O O O O O O Hf O O O Hf Hf Hf O O O O O O Hf O Hf O O O O O O O O O Hf Hf Hf O O O Hf O O O Hf O O Hf Hf Hf O O Hf O O Hf O O Hf O Hf O O Ce O Tc O Ce O O Ce O O Ce O Ce Tc O O O O O O Ce O O O O", "tags": "100010111110100100110000101010101110111100001000010111000110101000100110121112112212122212122221121221112221121211222221211111121211212222111122111111111111111111111111111", "positions_angstrom": [[0.067, 10.478, 9.904], [2.773, 7.508, 5.922], [5.548, 6.995, 6.726], [3.584, 1.217, 7.667], [2.496, 2.653, 9.621], [3.217, 6.475, 8.432], [9.704, 5.518, 10.409], [3.518, 2.188, 11.929], [3.213, 0.231, 10.165], [5.361, 10.025, 13.192], [8.368, 2.484, 9.008], [2.497, 7.604, 7.522], [2.975, 0.665, 11.741], [8.548, 8.969, 5.764], [0.393, 4.509, 6.501], [0.953, 8.58, 11.716], [6.854, 7.806, 7.238], [10.115, 5.268, 8.864], [3.583, 1.492, 9.215], [7.453, 6.722, 14.275], [9.142, 8.653, 8.334], [6.147, 5.694, 5.964], [2.276, 0.732, 5.535], [8.913, 0.657, 7.301], [1.986, 4.247, 11.786], [10.33, 0.14, 5.157], [1.366, 0.592, 12.096], [8.212, 4.478, 7.208], [0.28, 10.074, 11.468], [4.796, 1.503, 5.385], [8.594, 6.516, 11.03], [2.027, 4.667, 6.454], [2.876, 6.868, 10.01], [9.183, 9.997, 11.952], [5.081, 2.064, 9.571], [0.05, 9.358, 8.755], [5.461, 3.649, 9.441], [3.851, 10.145, 12.592], [6.534, 10.329, 12.086], [4.847, 6.506, 15.092], [6.69, 4.342, 6.665], [7.545, 0.778, 5.041], [4.416, 7.71, 5.77], [2.776, 3.269, 6.045], [7.831, 0.312, 11.292], [5.593, 3.934, 7.807], [2.401, 5.958, 5.486], [9.656, 5.201, 7.316], [9.346, 6.672, 6.705], [9.371, 4.03, 10.969], [8.824, 0.057, 5.769], [3.059, 3.436, 10.949], [1.446, 7.411, 10.591], [0.79, 8.057, 9.302], [1.202, 10.078, 5.862], [2.55, 5.073, 7.943], [4.798, 6.534, 8.086], [0.54, 6.168, 11.085], [6.797, 3.97, 10.299], [6.364, 1.635, 5.798], [8.071, 1.891, 11.564], [6.475, 1.238, 7.38], [8.156, 3.1, 10.495], [3.366, 1.736, 6.152], [7.773, 1.135, 8.363], [0.888, 9.844, 7.453], [6.067, 7.478, 14.599], [8.456, 7.984, 7.03], [6.737, 3.186, 5.553], [4.269, 4.365, 10.314], [7.6, 0.14, 9.673], [1.851, 8.677, 5.269], [4.623, 3.132, 20.796], [4.599, 2.147, 24.533], [2.895, 8.741, 16.874], [8.088, 3.132, 20.817], [1.105, 8.388, 20.808], [2.848, 0.999, 24.958], [10.105, 7.503, 14.731], [8.104, 9.729, 19.308], [2.846, 10.064, 23.43], [6.351, 10.063, 23.428], [1.178, 7.045, 19.123], [4.598, 3.4, 22.952], [8.112, 4.545, 19.364], [6.351, 8.69, 24.898], [9.849, 8.689, 24.91], [8.11, 8.652, 22.947], [6.333, 9.791, 21.26], [2.846, 6.251, 24.959], [6.408, 7.25, 21.019], [4.599, 0.675, 23.143], [9.846, 4.809, 23.434], [8.098, 5.928, 23.139], [6.35, 0.998, 24.956], [2.875, 9.756, 21.254], [8.141, 8.402, 20.814], [4.598, 7.398, 24.53], [2.864, 5.744, 19.623], [1.09, 8.652, 22.947], [8.101, 3.402, 22.95], [9.832, 9.795, 21.278], [1.87, 5.81, 15.254], [6.317, 1.996, 20.988], [1.098, 0.679, 23.141], [2.845, 4.811, 23.437], [4.597, 5.925, 23.144], [1.081, 3.148, 20.837], [4.652, 1.747, 19.036], [6.35, 3.44, 24.905], [2.875, 2.043, 20.982], [8.1, 0.678, 23.138], [0.749, 10.378, 15.031], [4.633, 4.535, 19.368], [1.097, 3.4, 22.954], [2.844, 8.691, 24.898], [6.348, 6.25, 24.957], [8.1, 2.145, 24.532], [6.348, 4.812, 23.434], [6.399, 5.767, 19.586], [4.599, 8.65, 22.947], [6.359, 4.51, 21.301], [4.807, 3.454, 16.262], [6.429, 0.537, 19.497], [9.903, 7.238, 20.985], [0.978, 9.728, 19.295], [0.988, 1.798, 19.268], [8.1, 7.398, 24.53], [2.456, 6.64, 12.829], [9.844, 3.437, 24.908], [9.79, 0.58, 19.595], [3.756, 5.047, 15.819], [1.095, 7.398, 24.531], [2.859, 4.529, 21.304], [9.845, 6.246, 24.959], [9.849, 10.06, 23.432], [9.848, 0.994, 24.959], [1.096, 5.926, 23.143], [4.623, 8.404, 20.889], [9.866, 4.52, 21.27], [4.592, 7.015, 19.363], [9.891, 5.748, 19.533], [2.848, 3.44, 24.909], [1.097, 2.145, 24.536], [5.544, 8.428, 13.42], [8.181, 7.048, 19.197], [2.777, 0.552, 19.363], [6.39, 8.416, 15.903], [0.843, 1.117, 16.17], [3.136, 6.011, 17.47], [1.097, 7.392, 16.826], [9.857, 8.561, 17.126], [9.899, 5.96, 17.407], [9.272, 7.198, 13.033], [3.058, 4.06, 14.107], [4.716, 9.571, 19.204], [4.712, 7.967, 17.389], [8.107, 1.745, 19.26], [4.933, 1.41, 16.397], [1.816, 5.204, 13.439], [6.318, 6.335, 17.562], [2.49, 1.129, 16.871], [0.579, 2.575, 15.379], [1.141, 4.535, 19.362], [6.278, 0.399, 17.418], [10.079, 0.857, 17.308], [8.256, 7.308, 16.9], [9.826, 1.992, 21.096], [2.822, 7.241, 21.052], [5.42, 0.476, 14.477], [0.097, 5.089, 13.489]]}, "structure_after_r2SCAN": {"cell_angstrom": [10.5, 10.5, 30.0], "elements": "O Si Si O O Si Si O O Si O O Si O O O O O Si O O O O O O O O O Si O O Si O O O Si Si O O O Si O O O Si O O Si O O Si Si Si O Si O O O O Si O O Si Si Si O Si Si O O O O Hf Hf O Hf Hf O O O Hf Hf O O O O O O O O O O Hf O O O Hf Hf Hf O O O O O O Hf O Hf O O O O O O O O O Hf Hf Hf O O O Hf O O O Hf O O Hf Hf Hf O O Hf O O Hf O O Hf O Hf O O Ce O Tc O Ce O O Ce O O Ce O Ce Tc O O O O O O Ce O O O O", "tags": "100010111110100100110000101010101110111100001000010111000110101000100110121112112212122212122221121221112221121211222221211111121211212222111122111111111111111111111111111", "positions_angstrom": [[0.155, 10.483, 9.892], [2.773, 7.508, 5.922], [5.548, 6.995, 6.726], [3.584, 1.217, 7.667], [2.542, 2.642, 9.681], [3.217, 6.475, 8.432], [9.748, 5.528, 10.403], [3.61, 2.197, 11.958], [3.337, 0.229, 10.216], [5.516, 10.037, 13.321], [8.381, 2.482, 9.008], [2.497, 7.604, 7.522], [3.108, 0.658, 11.8], [8.548, 8.969, 5.764], [0.393, 4.509, 6.501], [0.983, 8.567, 11.698], [6.854, 7.806, 7.238], [10.115, 5.268, 8.864], [3.628, 1.49, 9.23], [7.501, 6.616, 13.652], [9.142, 8.653, 8.334], [6.147, 5.694, 5.964], [2.276, 0.732, 5.535], [8.913, 0.657, 7.301], [2.144, 4.292, 11.901], [10.33, 0.14, 5.157], [1.489, 0.544, 12.115], [8.212, 4.478, 7.208], [0.361, 10.09, 11.46], [4.796, 1.503, 5.385], [8.707, 6.595, 10.98], [2.027, 4.667, 6.454], [2.89, 6.884, 10.001], [9.279, 10.096, 11.947], [5.126, 2.075, 9.565], [0.05, 9.358, 8.755], [5.488, 3.664, 9.439], [4.007, 10.222, 12.722], [6.638, 10.268, 12.14], [5.352, 6.406, 15.246], [6.69, 4.342, 6.665], [7.545, 0.778, 5.041], [4.416, 7.71, 5.77], [2.776, 3.269, 6.045], [7.882, 0.326, 11.311], [5.593, 3.934, 7.807], [2.401, 5.958, 5.486], [9.656, 5.201, 7.316], [9.346, 6.672, 6.705], [9.385, 4.05, 10.984], [8.824, 0.057, 5.769], [3.136, 3.44, 10.994], [1.452, 7.397, 10.578], [0.761, 8.029, 9.299], [1.202, 10.078, 5.862], [2.55, 5.073, 7.943], [4.798, 6.534, 8.086], [0.625, 6.102, 11.087], [6.83, 4.011, 10.27], [6.364, 1.635, 5.798], [8.034, 1.924, 11.565], [6.475, 1.238, 7.38], [8.171, 3.123, 10.489], [3.366, 1.736, 6.152], [7.773, 1.135, 8.363], [0.888, 9.844, 7.453], [6.447, 7.408, 14.546], [8.456, 7.984, 7.03], [6.737, 3.186, 5.553], [4.304, 4.379, 10.309], [7.634, 0.149, 9.687], [1.851, 8.677, 5.269], [5.509, 2.788, 20.893], [5.491, 1.786, 24.641], [3.739, 8.648, 17.344], [8.981, 2.795, 20.916], [1.985, 8.043, 20.953], [3.74, 0.638, 25.065], [9.919, 7.406, 14.889], [8.973, 9.352, 19.355], [3.738, 9.704, 23.538], [7.244, 9.702, 23.536], [2.053, 6.704, 19.321], [5.491, 3.039, 23.059], [8.982, 4.209, 19.442], [7.243, 8.329, 25.006], [10.741, 8.328, 25.017], [9.002, 8.291, 23.054], [7.25, 9.448, 21.364], [3.739, 5.89, 25.066], [7.262, 6.9, 21.156], [5.491, 0.315, 23.25], [10.738, 4.448, 23.542], [8.99, 5.567, 23.246], [7.242, 0.637, 25.064], [3.756, 9.401, 21.333], [9.004, 8.073, 20.944], [5.49, 7.037, 24.638], [3.739, 5.403, 19.746], [1.983, 8.291, 23.054], [8.993, 3.041, 23.057], [10.709, 9.456, 21.366], [2.349, 5.775, 15.356], [7.204, 1.648, 21.078], [1.99, 0.318, 23.249], [3.738, 4.45, 23.544], [5.49, 5.564, 23.251], [1.972, 2.794, 20.93], [5.569, 1.429, 19.1], [7.242, 3.079, 25.012], [3.782, 1.675, 21.04], [8.993, 0.318, 23.246], [1.843, 9.761, 15.316], [5.507, 4.202, 19.452], [1.99, 3.04, 23.062], [3.737, 8.33, 25.006], [7.241, 5.889, 25.065], [8.993, 1.785, 24.64], [7.241, 4.451, 23.541], [7.267, 5.448, 19.703], [5.492, 8.289, 23.054], [7.246, 4.165, 21.387], [5.365, 3.354, 16.263], [7.318, 0.194, 19.598], [10.773, 6.893, 21.119], [1.842, 9.334, 19.369], [1.884, 1.414, 19.394], [8.992, 7.037, 24.637], [2.528, 6.727, 12.883], [10.736, 3.077, 25.016], [10.691, 0.241, 19.695], [4.273, 4.891, 15.811], [1.987, 7.038, 24.639], [3.743, 4.163, 21.394], [10.738, 5.885, 25.067], [10.741, 9.699, 23.54], [10.741, 0.634, 25.067], [1.988, 5.565, 23.251], [5.503, 8.052, 21.006], [10.74, 4.165, 21.36], [5.443, 6.68, 19.475], [10.739, 5.43, 19.653], [3.741, 3.08, 25.017], [1.99, 1.784, 24.644], [5.601, 8.466, 13.676], [9.022, 6.713, 19.381], [3.677, 0.159, 19.427], [7.115, 8.141, 15.837], [1.856, 0.744, 16.144], [3.88, 5.804, 17.554], [1.926, 7.369, 17.186], [10.728, 8.549, 17.247], [10.728, 5.948, 17.554], [9.479, 7.043, 13.05], [3.562, 4.174, 14.002], [5.664, 9.24, 19.328], [5.556, 7.674, 17.507], [9.009, 1.392, 19.357], [5.866, 1.354, 16.611], [2.15, 5.238, 13.579], [7.205, 6.16, 17.683], [3.414, 0.967, 16.978], [1.628, 2.005, 15.036], [2.003, 4.196, 19.452], [7.148, 0.093, 17.468], [11.082, 0.735, 17.298], [9.055, 7.36, 17.143], [10.713, 1.639, 21.196], [3.709, 6.878, 21.196], [5.736, 0.471, 14.596], [0.438, 5.06, 13.694]]}, "run_times": ["melt and quench of 2 cells with the learned potential PET-MAD, 64 runs (171 atoms): 2,659 to 7,281 s each on 4 vCPUs (AMD EPYC, Intel Xeon).", "r²SCAN relaxation, 127 runs (171 atoms): 703 to 15,956 s each on 16 vCPUs (AMD EPYC, Intel Xeon).", "HSE06 single point, 4 runs (171 atoms): 905 to 3,491 s each on 16 vCPUs (AMD EPYC, Intel Xeon).", "r²SCAN relaxation, with no result as it passed its time limit: 21,604 s on 16 vCPUs (AMD EPYC)."]}